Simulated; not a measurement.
{"formula": "Tl3YSn2Se6", "space_group": "C2/m", "property": "Mössbauer parameters", "of": {"nucleus": "119Sn"}, "method": {"name": "r²SCAN+rVV10", "program": "dft", "known_error": "In our tests its isomer shifts missed 27 measured ones by 0.12 mm/s on average, and its splittings were typically a quarter off, and too large for tin(II)."}, "notes": ["The parameters are for atoms at rest. Velocities are for the γ ray of 23.87 keV. The splitting has the sign of eQVzz, for the excited level's tabulated quadrupole moment Q of −132 mb (Stone, IAEA, INDC(NDS)-0833, 2021).", "The isomer shift is against CaSnO₃ or SnO₂, from the density at the nucleus by a straight line that is fitted to the measured shifts of 27 sites. How well it ranks similar crystals hasn't been tested.", "Spin–orbit coupling is left out, which can move the gradients at and beside Tl and Sn. In our tests it moved some heavy elements' by next to nothing, and Bi's in Bi₂Se₃ by over half."], "structure": {"cell": {"a": 7.084, "b": 12.354, "c": 8.016, "beta": 107.32}, "sites": [["Tl", "2a", 0, 0, 0], ["Tl", "4g", 0, 0.3345, 0], ["Y", "2d", 0, 0.5, 0.5], ["Sn", "4h", 0, 0.1671, 0.5], ["Se", "4i", 0.2319, 0, 0.7047], ["Se", "8j", 0.2385, 0.3329, 0.7094]], "relaxed_in": "r²SCAN+rVV10", "starting_structure": "a calculated one from the Alexandria database"}, "values": {"sites": {"Sn": {"isomer_shift_mm_per_s": 2.69, "quadrupole_splitting_mm_per_s": -0.02, "Vzz_1e21_V_per_m2": 0.199, "asymmetry": 0.24, "Vzz_axis": "at 49° to its shortest bond (to Se)"}}}, "ground_state": {"method": "r²SCAN+rVV10", "program": "dft", "energy_above_hull_meV_per_atom": 40, "magnetic_order": "none"}, "notes_on_the_results": {"notes": ["By Löwdin's projections, Sn's valence shell holds 1.60 s and 1.88 p electrons, of which the p orbital along the axis of Vzz holds 0.62 electrons, and the two across it 0.63 each on average. These counts move charge from anions to cations, so they compare only between sites with like neighbours, and to about 0.03 electron. In our tests an imbalance of under 0.2 electron followed the gradient poorly. In a few test crystals an s electron was worth about +3.6 mm/s of shift, and a p electron −0.4."]}, "run_times": {"this_property": ["r²SCAN+rVV10 single point with electric field gradients, 2 runs (12 atoms): 19 s (294 k-points) and 51 s (648 k-points) on 16 vCPUs (Intel Xeon).", "r²SCAN+rVV10 single point (12 atoms, 294 k-points): 39 s on 16 vCPUs (Intel Xeon).", "Together these used 29 vCPU-minutes."]}}